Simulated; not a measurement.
{"material": "amorphous Ge₇Se₉₃", "nominal_atomic_percent": {"Ge": 7.0, "Se": 93.0}, "how_its_cells_were_made": "A learned potential (a NEP) cooled 6 melts of about 100 atoms (starting temperature 1200 K) at 0.7 K/ps, under 0.3 GPa, and another, PET-MAD, annealed them. VASP, in r²SCAN+rVV10 without spin, then relaxed each glass's atoms and volume at 0 K. The melts were cooled under a load, which was chosen to bring six trial glasses near their measured densities. So fast a quench leaves more disorder than a real glass has, and the composition may really crystallise or unmix.", "cell": "Number 2 of 6. One cell's values scatter about the glass's.", "atoms_in_the_cell": {"Ge": 7, "Se": 93}, "structure": {"method": "A learned potential's quench, last relaxed in r²SCAN+rVV10 by our DFT code.", "cubic_cell_side_angstrom": 14.626, "positions_angstrom": {"Ge": [[5.89, 10.77, 1.35], [1.29, 1.16, 13.71], [13.14, 10.0, 12.14], [1.34, 14.44, 10.96], [8.31, 10.02, 3.71], [3.54, 5.05, 7.9], [8.81, 12.86, 1.14]], "Se": [[5.24, 7.7, 6.1], [10.29, 0.57, 11.43], [11.43, 4.48, 12.75], [6.26, 9.22, 7.59], [1.61, 4.19, 12.47], [4.63, 13.32, 7.25], [7.51, 14.47, 9.24], [7.37, 9.53, 14.55], [11.25, 5.86, 0.11], [5.71, 5.58, 7.0], [12.04, 12.83, 14.51], [14.36, 7.96, 0.05], [9.02, 1.79, 12.95], [3.64, 5.23, 0.53], [3.7, 14.45, 5.45], [2.83, 10.51, 6.19], [3.58, 10.53, 0.82], [11.1, 7.24, 6.62], [14.22, 1.11, 3.54], [12.74, 5.67, 11.26], [11.78, 2.05, 10.31], [6.46, 13.03, 0.86], [5.07, 8.86, 9.59], [0.27, 6.05, 12.21], [1.3, 2.69, 9.18], [5.35, 14.23, 3.74], [12.46, 11.06, 9.14], [7.94, 2.97, 7.27], [10.09, 8.13, 9.94], [11.45, 13.93, 5.5], [2.77, 3.88, 5.96], [9.77, 9.64, 11.75], [1.13, 3.33, 0.04], [5.65, 5.3, 11.46], [1.76, 0.81, 2.6], [0.37, 6.01, 8.75], [14.61, 6.46, 6.43], [3.61, 5.12, 2.86], [10.41, 13.04, 7.39], [14.03, 8.63, 2.33], [8.38, 12.14, 6.64], [2.7, 11.75, 2.61], [3.46, 3.45, 9.71], [2.74, 7.21, 3.46], [1.35, 14.09, 0.75], [6.71, 1.62, 12.25], [0.47, 9.88, 13.53], [5.63, 2.91, 13.91], [7.98, 4.48, 3.92], [8.95, 0.45, 1.99], [9.82, 12.57, 13.61], [14.16, 0.79, 12.17], [8.66, 3.87, 1.81], [4.61, 1.46, 0.81], [6.01, 10.54, 3.72], [13.6, 9.11, 9.97], [5.24, 0.3, 8.88], [8.09, 7.02, 9.59], [14.52, 8.76, 6.54], [2.52, 6.98, 8.87], [8.41, 7.81, 2.85], [11.37, 8.9, 13.32], [13.02, 12.36, 4.74], [6.11, 10.41, 12.73], [5.35, 6.9, 0.21], [3.13, 0.77, 12.21], [0.39, 6.77, 3.26], [0.5, 3.2, 6.26], [8.95, 9.94, 6.0], [9.93, 4.12, 7.81], [14.19, 3.37, 4.09], [0.38, 13.27, 5.67], [1.08, 11.82, 7.31], [11.05, 4.05, 1.57], [7.66, 12.28, 10.08], [4.82, 7.22, 12.62], [1.75, 10.2, 4.16], [5.75, 1.76, 2.93], [12.12, 9.27, 6.29], [7.96, 5.36, 11.31], [3.1, 10.09, 9.49], [8.21, 2.34, 5.06], [9.93, 11.36, 2.63], [10.8, 7.74, 2.93], [12.16, 0.53, 0.19], [6.95, 12.6, 12.39], [11.37, 6.14, 4.49], [11.44, 2.34, 8.01], [1.48, 0.39, 8.67], [12.65, 12.19, 11.29], [3.63, 11.96, 10.9], [11.26, 0.64, 2.35], [1.28, 12.1, 11.31]]}}, "density": {"method": "The volume that VASP's r²SCAN+rVV10 gave after the learned potential's quench.", "known_error": "It was about 4% under the measured density in 32 chalcogenide glasses and films.", "g_per_cm3": 4.17}, "thermal_conductivity": {"method": "Calculated by the harmonic theory of Allen and Feldman, in r²SCAN+rVV10 without spin, by our plane-wave PAW DFT code. That relaxed the cell's atoms again at its volume, to 0.003 eV/Å, and found its force constants by perturbation theory, at 300 eV and Γ. They were interpolated to 4×4×4 wavevectors, with the long-ranged forces of the Born charges. A mode's diffusivity sums its couplings to the others by the heat flux, and we gave that sum's delta function a Gaussian's standard deviation of 0.34 meV, which is four spacings of the lower half of the modes. The modes have Bose–Einstein statistics, and the structure is frozen at every temperature. Anharmonicity, the long free paths of sound waves, any electrons' heat and a film's interfaces are left out.", "known_error": "It usually reads low, and it failed its check on changes. For about 35 chalcogenide glasses and films at room temperature, it gave a median of about 0.75 of the measured value, and 0.6 to 1.15 for eight in ten. Most bulk selenides read about 0.7, as did Ge₂Sb₂Te₅, the best-measured film, while one laboratory's films and two Te-rich glasses mostly read high. It followed the changes among bulk Ge–Ga–Se glasses, but among like tellurides it did worse than assuming none. Other temperatures are unchecked, and many such glasses soften or crystallise below 600 K.", "at_300_k_w_per_m_k": 0.136, "along_x_y_and_z_at_300_k_w_per_m_k": [0.121, 0.131, 0.156], "by_temperature_w_per_m_k": {"100 K": 0.126, "150 K": 0.132, "200 K": 0.134, "250 K": 0.135, "300 K": 0.136, "400 K": 0.137, "500 K": 0.137, "600 K": 0.137}}, "dielectric_response": {"method": "Perturbation theory in r²SCAN+rVV10 by our DFT code, on one shifted k-point, with the ions' part from the harmonic modes at Γ. One soft mode can dominate that part in a cell.", "known_error": "These weren't checked against measurements, and defect levels in a quenched cell's gap can inflate them. In 99 chalcogenide cells the electronic constant was a median 6% above that of a method in VASP, and the static one 9%.", "electronic_dielectric_constant": 7.18, "static_dielectric_constant": 8.79, "mean_born_charges_e": {"Ge": 2.5, "Se": -0.19}}, "run_times": ["r²SCAN+rVV10 relaxation, perturbation theory with a field and Allen–Feldman sums in our DFT code (100 atoms): 1,217 s on 16 vCPUs (AMD EPYC)."]}